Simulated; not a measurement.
{"property": "adsorption energy", "adsorbate": "Ru(EtCp)(dmpd)", "adsorbate_name": "(2,4-dimethylpentadienyl)(ethylcyclopentadienyl)ruthenium", "adsorbate_formula": "C14H20Ru", "surface": "bare θ-TaN(0001), ending in Ta", "series": ["Adsorption of compounds of Ru on bare θ-TaN(0001), ending in Ta, changing the ligands"], "definition": "The energy of the slab with one adsorbate, less those of the relaxed clean slab and the free adsorbate, so that a negative one means binding. It has no zero-point, thermal or spin–orbit term.", "method": "Plane-wave PAW DFT, with a dipole correction and Gaussian smearing of 0.2 eV, extrapolated to none. r²SCAN+rVV10 relaxed the slabs at a cutoff of 570 eV with a shifted 2×2 mesh, and their energies are single points with a shifted 3×3 mesh. rev-vdW-DF2 and vdW-DF2 each relaxed the lowest structure and its references again, with no search of its own (so a looser form may be lower in it) and with the slab scaled to its own lattice, at 510 eV (570 for vdW-DF2). The free adsorbate is in a box, at Γ with 0.01 eV of smearing, relaxed from a conformer that the learned potential OrbMol chose. The DFT code's cutoffs are the middle of a smooth edge, and its single points have its search for lower electronic states. The slab's runs have no spin, and that with the adsorbate was tested for a magnetic state.", "slab": "The slab was cut from the bulk crystal, with 7 atomic layers, and Ta outermost on both sides. The lowest 3 are held at the bulk's places. Its cell has 48 Ta and 36 N, and one adsorbate on one side, which is 1.12 per nm².", "search": "The learned potential PET-MAD with D3 and another learned potential proposed poses from 240 starts and 48 further moves. DFT took a few steps in 14 trials, and went on to relax 4. The search was for the whole molecule, and didn't look for its reactions, whose products may lie much lower. A further search with PET-MAD, from 80 more starts, let the molecule's ligands slip on its metal, and DFT's trials include its best whole poses. Starts were put in contact, so a barrier may lie between the gas and a structure here.", "known_errors": "Against 5 measured energies of small molecules on RuO₂, IrO₂ and TiN, r²SCAN+rVV10 failed our check. It missed them by 0.47 eV on average (41% of their mean), mostly binding too strongly. The other methods' errors in the energies were 31% in rev-vdW-DF2, 17% in vdW-DF2 and 36% in RPBE. None of those adsorbates had Ru. Against the RPA on its own structures, on Cu, Ru, Mo and TiN, r²SCAN+rVV10 bound molecules more strongly by 0.42 eV on average (44%, in 38 cases), and atoms and radicals by 0.45 eV (12%, in 17). rev-vdW-DF2 did so by 21% and 13%. In 70 random cases, two searches that were at least as thorough as this one differed by over 0.05 eV in five (by up to 1.2 eV, or about 50%), and in a sixth only one of them found a minimum with the molecule whole. So a lower structure is missed in a few per cent or more. In 25 cases, 1.3 to 2 times the area moved the energy by 0.02 eV on average (1%), and 0.19 at most. On ten metallic faces two more held layers moved CO's and O's energies by 0.06 eV on average (2%), and by 0.13 at most.", "notes": ["A ligand has slipped or loosened, so that 7 of the molecule's 10 Ru–C bonds are still near a normal length.", "θ-TaN has the structure of WC, and isn't the usual hexagonal phase, ε. Barrier films are mostly cubic or amorphous.", "The energies here count from a higher, metastable form."], "doubts": ["Some of these results are doubtful; see the notes after them."], "adsorption_energy_eV": {"r²SCAN+rVV10": -5.79, "rev-vdW-DF2": -5.19, "vdW-DF2": -2.67}, "agreement": "The 3 functionals agree on the sign. They span 3.12 eV, or 54% of r²SCAN+rVV10's value.", "lower_product_from_another_start": {"about": "So in r²SCAN+rVV10 the whole adsorbate is at best metastable. The barrier to this wasn't calculated and may be high, and other products may lie lower.", "binding": "It is split into C10H15Ru (bonded to the surface's Ta) and C4H5 (bonded to the surface's Ta). Within the adsorbate 4 Ru–C, 1 C–H and 1 C–C bonds opened and 1 Ru–H bond formed.", "energy_from_the_same_zero_eV": {"r²SCAN+rVV10": -7.48, "rev-vdW-DF2": -6.74, "vdW-DF2": -4.71}}, "in_r²SCAN+rVV10": {"geometry": {"about": "A bond here is a distance within 0.4 Å of the sum of two covalent radii, or 0.3 Å with H.", "binding": "Its Ru is bonded to 3 Ta of the surface; 3 of its C are each bonded to 3 Ta of the surface; 3 of its C are each bonded to 1 Ta of the surface; 7 of its H are each bonded to 1 Ta of the surface. Within the adsorbate 3 Ru–C bonds opened.", "bonds_to_the_surface": {"adsorbate Ru (which had bonds to 10 C) to surface Ta (which had 3 N among its neighbours)": {"ang": [2.58, 2.59, 3.27], "bond_index_ICOBI": [0.67, 0.68, 0.18]}, "adsorbate C (which had bonds to 2 C, 1 H and 1 Ru) to surface Ta (which had 3 N among its neighbours)": {"ang": [2.26, 2.4, 2.61, 2.69], "bond_index_ICOBI": [0.46, 0.3, 0.23, 0.14]}, "adsorbate C (which had bonds to 1 C, 2 H and 1 Ru) to surface Ta (which had 3 N among its neighbours)": {"ang": [2.27, 2.28, 2.39, 2.4, 2.52, 2.53], "bond_index_ICOBI": [0.41, 0.38, 0.35, 0.34, 0.25, 0.26]}, "adsorbate C (which had bonds to 3 C and 1 Ru) to surface Ta (which had 3 N among its neighbours)": {"ang": [2.3, 2.81], "bond_index_ICOBI": [0.47, 0.13]}, "adsorbate H (which had bonds to 1 C) to surface Ta (which had 3 N among its neighbours)": {"ang": [1.96, 2.02, 2.15, 2.16, 2.2, 2.21, 2.3], "bond_index_ICOBI": [0.18, 0.11, 0.07, 0.08, 0.08, 0.08, 0.07]}}, "height_of_its_lowest_C_over_the_outermost_Ta_ang": 1.7, "its_most_changed_bonds_free_and_adsorbed_ang": {"Ru–C": [[2.155, 4.182], [2.165, 3.23], [2.153, 2.815], [2.177, 2.531]], "C–H": [[1.081, 1.227], [1.081, 1.152], [1.081, 1.135], [1.087, 1.136]], "C–C": [[1.429, 1.532], [1.428, 1.506], [1.427, 1.489], [1.43, 1.491]]}, "largest_move_in_the_slab_but_for_H_ang": {"Ta": 0.16}, "shortest_distance_to_its_periodic_images_ang": 2.33}, "parts_of_the_energy_eV": {"straining_the_slab": 0.4, "straining_the_adsorbate": 9.52, "between_its_periodic_images_without_the_slab": -0.1, "joining_the_two_in_those_shapes": -15.61}, "rVV10's_term_within_the_whole_eV": -1.59, "bader_charges_e": {"net_on_the_adsorbate's_atoms": -2.97, "at_its_closest_bonds_before_and_after": {"adsorbate C (which had bonds to 1 C, 2 H and 1 Ru)": [-0.12, -0.58], "adsorbate Ru (which had bonds to 10 C)": [0.73, -0.07], "adsorbate C (which had bonds to 2 C, 1 H and 1 Ru)": [-0.13, -0.44], "adsorbate H (which had bonds to 1 C)": [0.03, -0.09]}}, "dipole_of_the_free_adsorbate_debye": 1.55, "work_function_clean_and_covered_eV": [5.23, 3.21], "d_band_centre_of_the_clean_site_from_the_fermi_level_eV": {"Ta": 1.42}, "other_relaxed_structures": [{"binding": "Its Ru is bonded to 3 Ta of the surface; 3 of its C are each bonded to 3 Ta of the surface; 2 of its C are each bonded to 1 Ta of the surface; 6 of its H are each bonded to 1 Ta of the surface. Within the adsorbate 2 Ru–C bonds opened.", "closest_bonds": ["adsorbate Ru (which had bonds to 10 C) to surface Ta (which had 3 N among its neighbours), 2.69 Å", "adsorbate Ru (which had bonds to 10 C) to surface Ta (which had 3 N among its neighbours), 2.86 Å"], "energy_from_the_same_zero_eV": -5.54}], "structure": {"about": "In Å, from the slab's nearest atom, with z along the outward normal.", "cell_ang": [[10.15, 0.0, 0.0], [-5.075, 8.79, 0.0], [0.0, 0.0, 33.0]], "adsorbate": ["Ru -2.46 2.84 2.09", "C -0.73 1.00 1.89", "C -1.84 0.62 2.81", "C -2.42 -0.76 2.76", "C -2.89 -1.35 4.08", "C -1.85 1.49 3.92", "C -0.97 2.57 3.70", "C -0.37 2.36 2.41", "H 0.19 0.19 1.94", "H -3.29 -0.82 2.05", "H -1.63 -1.42 2.34", "H -3.73 -0.79 4.50", "H -2.08 -1.37 4.82", "H -3.23 -2.38 3.92", "H -2.47 1.37 4.80", "H -0.72 3.37 4.38", "H 0.58 2.90 2.15", "C -6.62 3.00 1.72", "C -5.25 2.74 2.37", "C -5.32 1.40 3.10", "C -4.27 3.61 3.06", "C -3.40 4.73 2.75", "C -2.69 5.33 3.95", "C -3.69 5.81 1.74", "H -7.29 2.14 2.06", "H -7.13 3.95 2.08", "H -5.82 0.62 2.50", "H -5.90 1.49 4.03", "H -4.32 1.04 3.35", "H -4.18 3.33 4.12", "H -2.52 4.59 4.74", "H -3.30 6.14 4.38", "H -1.73 5.75 3.65", "H -4.78 6.11 1.93", "H -3.15 6.74 2.09"], "nearest_atoms_of_the_slab": ["Ta 0.00 0.00 0.00", "Ta -5.09 5.85 -0.05", "Ta -0.04 2.88 0.09", "Ta -7.61 4.34 0.01", "Ta -7.60 1.41 0.01", "Ta -2.57 7.28 0.03", "Ta -5.04 2.84 0.08", "Ta -2.55 -1.59 0.02", "Ta -2.62 4.46 0.07", "Ta -2.52 1.33 0.00", "Ta -5.10 -0.11 0.00", "N -6.76 2.87 -1.43", "Ta -5.09 -2.97 0.00", "N -4.23 4.35 -1.46", "N -4.23 7.27 -1.48", "N -1.69 2.88 -1.41", "N -1.68 -0.07 -1.48", "N 0.85 1.42 -1.45", "N -4.24 -1.53 -1.45", "N -1.69 5.82 -1.45", "N 0.83 4.33 -1.42"]}}, "as_the_other_functionals_relaxed_it": {"rev-vdW-DF2": {"lattice_longer_by_percent": 0.3, "bond_from_its_Ru_to_Ta_ang": 2.59}, "vdW-DF2": {"lattice_longer_by_percent": 2.7, "binding": "Its Ru is bonded to 4 Ta of the surface; 2 of its C are each bonded to 3 Ta of the surface; 3 of its C are each bonded to 1 Ta of the surface; 4 of its H are each bonded to 1 Ta of the surface. Within the adsorbate 5 Ru–C bonds opened.", "bond_from_its_Ru_to_Ta_ang": 2.55}}, "orbital_levels_from_the_vacuum_eV": {"about": "An empty level within 1.2 eV of the vacuum is left out.", "r²SCAN+rVV10": {"free_adsorbate": {"highest_filled": -4.58}}}, "notes_on_the_results": {"doubts": ["In r²SCAN+rVV10, the DFT code gave the warning unconfirmed_nonmagnetic_state for the slab with the adsorbate.", "It counts as whole, but has 3 Ru–C bonds stretched by over 18%, and so has gone part of the way to a reaction."]}, "runs_below": "They are those on the slab with its adsorbate, and any that ran out of memory. The references' had like inputs, and are left out with their warnings. The first steps were stopped after six on purpose, which the DFT code can call a failure.", "run_times": ["run in the DFT code that needed more memory, 2 runs: 68 to 1,112 s each on 8 vCPUs (AMD EPYC).", "relaxations with a learned potential, and not DFT (119 atoms): 48 s on one shared H100.", "search for poses with the learned potential PET-MAD-S 1.6.0 and D3, 2 runs (119 atoms): 1,403 to 1,626 s each on 16 vCPUs (AMD EPYC).", "r²SCAN+rVV10 first steps from several poses in the DFT code, 4 runs (119 atoms): 641 to 1,602 s each on 8 vCPUs (AMD EPYC, Intel Xeon).", "r²SCAN+rVV10 relaxation, 5 runs (119 atoms): 484 to 5,446 s each on 8 vCPUs (AMD EPYC, Intel Xeon).", "run in the DFT code that needed more memory: 1,715 s on 16 vCPUs (AMD EPYC).", "r²SCAN+rVV10 single point (119 atoms): 7,125 s on 32 vCPUs (Intel Xeon).", "r²SCAN+rVV10 single point, 2 runs (119 atoms): 993 to 1,101 s each on 8 vCPUs (AMD EPYC, Intel Xeon).", "rev-vdW-DF2 relaxation, 2 runs (119 atoms): 465 to 1,161 s each on 8 vCPUs (AMD EPYC).", "rev-vdW-DF2 single point, 2 runs (119 atoms): 202 to 329 s each on 8 vCPUs (AMD EPYC, Intel Xeon).", "vdW-DF2 relaxation, 2 runs (119 atoms): 849 to 2,758 s each on 8 vCPUs (AMD EPYC, Intel Xeon).", "vdW-DF2 single point, 2 runs (119 atoms): 663 to 753 s each on 8 vCPUs (Intel Xeon)."]}